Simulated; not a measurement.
{"film": "amorphous In–Ga–Zn oxide (In:Ga:Zn = 1:3:6)", "defect": "one H in an oxygen vacancy", "method": "Plane-wave PAW DFT in VASP 6.6.1, with the potentials In_d, Ga_d_GW, Zn, O and H, at 450 eV, in a periodic amorphous cell of about 72 metal atoms, made self-consistent at the one k-point (¼, ¼, ¼). Each run begins with a rough one in PBEsol, which in a charged cell gives a BRMIX warning, as it starts from neutral atoms. Every run is a single point at a structure that r²SCAN relaxed in our DFT code, in a cell that a learned potential had quenched. A defect's structure is a minimum from a search about one site. It needn't be the lowest there, nor its charge the stable one. The cell has one defect for about 100 O, and a uniform background cancels any charge. Its O are matched to the perfect film's by the least movement, which also names any vacant site, and a distance from the defect is from the nearest of that site and its H. r²SCAN and LAK are meta-GGAs, and HSE06 is a screened hybrid. A shift is a core electron's binding energy, as XPS sees it, less its element's mean in the perfect cell. An initial-state shift has no hole, and is that of the depth of r²SCAN's 1s level, for the metals too. A shift with the hole comes from the cost in total energy of taking an electron from one atom's O 1s, In 3d, Ga 2p or Zn 2p shell and out of the cell, while the valence electrons relax, without spin, and the atoms and the other core electrons are held. That cost less the 1s level's depth is set against its mean over eight O, or two atoms of that metal, drawn at random from the perfect cell, and the difference is added to the initial-state shift. A defect's cell is aligned with the perfect one on the levels of the half of the atoms that lie furthest from the defect. The atoms described are any hydroxyl's O, the nearest metal to any H on metal and, where electrons are trapped, the nearby metal or pair of metals whose spheres gain most s electrons in r²SCAN. Beside an H, those must also match the metals that hold the electrons in our DFT code. If that leaves no O or no metal, the most changed one is added, which is that within 4 Å whose 1s level the defect moves most, up or down. In, Ga and Zn count as bonded to O within 2.65, 2.35 and 2.5 Å, and to H within 2.45, 2.2 and 2.25, and H to O within 1.3.", "film's_making": "The film is modelled by 8 cubic, periodic and stoichiometric cells of 154 atoms, with no surface and no hydrogen of their own. A learned potential cooled each from a melt, at 10 K/ps from 1,900 to 700 K, at no pressure. r²SCAN relaxed the cells to zero pressure, though a cube keeps a shear stress of about 1 GPa, and aged them: it put a vacancy (neutral, and +2) or a proton at each O, or a hydride beside each metal atom, relaxed, undid that and relaxed again, and kept any form that was over 0.04 eV lower with no O–O or metal–metal bond. A wider search can still find lower ones. A sputtered or ALD film isn't made so, and its structure may differ.", "known_errors": "An initial-state shift can have the wrong sign beside a defect: in our first 450 or so defects, r²SCAN's hole added 0.4 to 1.0 eV at a hydroxyl, and took 0.3 to 1.0 eV from a metal with trapped electrons, 0.2 ± 0.1 from a hydride's metal and 0.1 ± 0.2 from an O beside a vacancy. Beside a charged defect that was alone, with no free carriers, the shifts would be roughly 0.2 eV higher for each positive charge and lower for each negative one, which can be 100% of them, and that isn't added. The few drawn atoms leave the zero of the shifts with a hole unsure by about 0.04 eV, or 8% of a shift of 0.5 eV. In five defects' cells, a cutoff of 600 eV or four k-points moved r²SCAN's shifts by at most 0.01 eV, or 2% of their mean size. Between gases, such shifts were within about 5% of those of PySCF with all electrons, though each metal had only two or three gases. No larger cell was tried, and no second code has repeated a film.", "lab_check": "Against hydroxyls' measured O 1s shifts in eight crystalline hydroxides and oxyhydroxides, r²SCAN's were 14% (0.16 eV) off on average, mostly too small, which passes our bar of 25%. LAK's and HSE06's were 12% off. In amorphous InGaZnO₄, ZnGa₂O₄ and ZnAl₂O₄, seven separations of O 1s from a metal's line, less the same in that metal's own oxide, were 92% (0.23 eV) off in r²SCAN, which misses that bar, though the sources themselves scatter by 0.1 to 0.3 eV. The shifts of metal–metal bonds in GaSe and InSe had the right sign and were 33% too small, but are too few for a test. No shift at a vacancy or a hydride was checked.", "series": "XPS shifts: single H atoms in oxygen vacancies in amorphous In–Ga–Zn oxide (In:Ga:Zn = 1:3:6)", "cell": {"name": "cell 1, site 139", "atoms_with_no_defect": "In7 Ga21 Zn42 O84", "side_Å": 12.53, "film's_density_g/cm³": 5.44}, "charge": "+1", "hydrogen_is": "H on metal", "metals_about_the_vacant_site_in_the_perfect_film": "InGaZn", "atoms_within_4_Å_of_the_defect_or_described_below,_by_their_numbers_in_this_cell,_xyz_in_Å": "the vacant site: -0.41 -0.30 0.32; H 153: 0.00 0.00 0.00; Ga 9: 1.45 0.34 0.46; Zn 51: -1.01 -2.52 0.33; O 145: 0.37 -2.49 1.56; In 2: -2.61 0.05 1.78; O 125: -2.23 0.77 -1.49; O 142: 1.48 0.93 2.26; O 121: -2.67 -1.99 1.20; O 95: 2.86 -0.75 -0.02; O 119: 2.28 1.96 -0.11; O 104: -1.45 -0.59 3.37; O 87: -0.11 2.01 -2.55; Zn 37: -0.23 0.97 3.35; O 81: -1.80 1.94 2.34; Ga 16: -1.58 2.56 -1.52; In 6: -1.10 0.27 -3.26; O 132: -0.82 3.42 -0.05; O 106: -0.55 -1.70 -3.04; Zn 66: 0.00 -2.00 3.40; Zn 28: 1.31 2.90 -1.57; O 83: -1.93 -3.59 -0.95", "about_this_form": ["The film doesn't go back once this defect is undone, so its changes include a lasting rearrangement."], "atoms": [{"line": "O 1s of atom 145", "is": "the most changed O within 4 Å", "neighbours_(and_how_many_O_each_metal_has)": "Zn at 1.85 Å (3 O), Zn at 1.90 Å (4 O), Zn at 1.94 Å (4 O)", "from_the_defect_Å": 2.64, "in_the_perfect_film": "Zn at 1.86 Å (4 O), Zn at 1.90 Å (4 O), Zn at 1.92 Å (4 O)", "moved_from_there_Å": 0.33, "initial-state_shift_in_r²SCAN_eV": -0.02, "of_which_the_change_from_the_perfect_film_eV": 0.66, "shift_with_the_hole_eV": {"r²SCAN": -0.09, "LAK": -0.08, "HSE06": -0.1}}, {"line": "Ga 2p of atom 9", "is": "the nearest metal to an H on metal", "neighbours": "O at 1.84, 1.90 and 1.91 Å; H at 1.56 Å; nearest metal Zn at 2.91 Å", "from_the_defect_Å": 1.56, "in_the_perfect_film": "O at 1.83, 1.84, 1.89 and 1.92 Å; nearest metal Zn at 2.96 Å", "moved_from_there_Å": 0.16, "initial-state_shift_in_r²SCAN_eV": 0.3, "of_which_the_change_from_the_perfect_film_eV": 0.02, "shift_with_the_hole_eV": {"r²SCAN": 0.21, "LAK": 0.22, "HSE06": 0.19}}], "other_atoms_within_4_Å": {"columns": "the atom (and its neighbours), its distance from the defect in Å, its initial-state shift in r²SCAN, and the change in that from the perfect film, in eV", "rows": ["Zn 51 (3 O, was 4 O) 2.29 0.97 0.88", "In 2 (4 O, was 5 O) 2.66 0.41 0.50", "O 125 (InGaZn) 2.78 -0.40 0.12", "O 142 (Ga2Zn2) 2.86 0.52 0.06", "O 121 (InGaZn2) 2.95 0.27 0.27", "O 95 (Ga2Zn) 2.95 0.01 -0.06", "O 119 (GaZn3) 3.01 0.31 -0.05", "O 104 (InZn3) 3.24 0.21 0.26", "O 87 (InGaZn) 3.25 -0.70 -0.04", "Zn 37 (5 O) 3.29 0.00 -0.09", "O 81 (In2GaZn) 3.32 0.27 0.22", "Ga 16 (4 O) 3.37 -0.40 0.09", "In 6 (5 O) 3.45 -0.23 -0.01", "O 132 (Ga2Zn) 3.51 -0.27 -0.03", "O 106 (InGaZn) 3.53 -0.30 -0.05", "Zn 66 (4 O) 3.54 0.08 0.16", "Zn 28 (4 O) 3.55 -0.75 -0.01", "O 83 (GaZn3) 3.84 0.58 0.21"]}, "initial-state_shifts_in_r²SCAN_of_the_cell's_83_O": {"mean_change_from_the_perfect_film_of_the_12_within_4_Å_eV": 0.13, "greatest_eV": {"here": 0.92, "at_the_same_sites_in_the_perfect_film": 0.93}, "number_over_+0.8_eV": {"here": 2, "at_the_same_sites_in_the_perfect_film": 2}}, "rough_addition_to_the_shifts_beside_the_defect_if_it_were_alone,_with_no_background_or_free_carriers,_as_a_point_charge_in_the_film's_calculated_static_permittivity_eV": 0.23, "mean_seconds_for_one_hole_on_16_vCPUs,_with_the_last_two_starting_from_r²SCAN's_orbitals": {"the start in PBEsol": 200, "r²SCAN": 317, "LAK": 412, "HSE06": 2137}, "run_times": ["r²SCAN ground state, with core levels and field gradients, in VASP, 2 runs (154 atoms): 332 to 414 s each on 16 vCPUs (Intel Xeon).", "single points with a core hole in r²SCAN, then LAK, then HSE06, in VASP, 2 runs (154 atoms): 2,291 to 3,842 s each on 16 vCPUs (Intel Xeon).", "LAK ground state, with core levels and field gradients, in VASP (154 atoms): 834 s on 16 vCPUs (AMD EPYC).", "HSE06 ground state, with core levels and field gradients, in VASP (154 atoms): 2,718 s on 16 vCPUs (AMD EPYC)."]}